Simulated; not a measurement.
{"formula": "C10H18O6Zn", "space_group": "P2_1/c", "property": "Bader charges", "method": {"name": "r²SCAN+rVV10, with Bader's analysis of the density", "program": "our DFT code", "known_error": "In our tests on over 100 crystals, our DFT code's and VASP's mean charges of an element differed by 0.01 e in the median, and by about 0.3 e at most, in perchlorates, where our DFT code's match a calculation with all the electrons."}, "notes": ["Sites are numbered by element in the order of the structure's list, and are given only where an element's atoms differ by 0.05 e or more.", "A Bader charge is not an oxidation state: in a salt it's usually smaller, and in an alloy it also counts how the atoms share the space.", "Our own script averages the atoms' charges, and gives any maximum of the density on a bond between two like atoms of a non-metal or metalloid to those atoms.", "The remaining notes are on the crystal's structure and ground state.", "In a crystal of molecules, the gap in r²SCAN+rVV10 was typically 35 to 45% narrower than by G₀W₀ in our tests."], "structure": {"cell": {"a": 10.657, "b": 5.273, "c": 10.959, "beta": 105.7}, "sites": [["Zn", "2a", 0, 0, 0], ["H", "4e", 0.0664, 0.2147, 0.7304], ["H", "4e", 0.0899, 0.0388, 0.6235], ["H", "4e", 0.2572, 0.555, 0.8963], ["H", "4e", 0.2904, 0.1649, 0.2896], ["H", "4e", 0.3422, 0.6472, 0.2879], ["H", "4e", 0.3577, 0.0369, 0.6593], ["H", "4e", 0.4093, 0.1105, 0.4368], ["H", "4e", 0.4196, 0.0468, 0.0689], ["H", "4e", 0.4661, 0.7215, 0.212], ["C", "4e", 0.2393, 0.1728, 0.9474], ["C", "4e", 0.2689, 0.6791, 0.6067], ["C", "4e", 0.3053, 0.1259, 0.3904], ["C", "4e", 0.3152, 0.0169, 0.0434], ["C", "4e", 0.3662, 0.6562, 0.1972], ["O", "4e", 0.0643, 0.2106, 0.6408], ["O", "4e", 0.1164, 0.1576, 0.9021], ["O", "4e", 0.1498, 0.7321, 0.5927]], "relaxed_in": "r²SCAN+rVV10", "starting_structure": "a measured one from the Crystallography Open Database"}, "values": {"mean_charges_e": {"Zn": 1.46, "H": 0.17, "C": 0.29, "O": -1.25}, "charges_of_unlike_sites_e": {"H1": 0.63, "H2": 0.64, "H3": 0.06, "H4": 0.06, "H5": 0.04, "H6": 0.05, "H7": 0.01, "H8": 0.02, "H9": 0.02, "C1": 0.83, "C2": 0.84, "C3": -0.06, "C4": -0.08, "C5": -0.06}, "mean_basin_volumes_Å3": {"Zn": 8.6, "H": 5.4, "C": 9.1, "O": 16.4}}, "ground_state": {"method": "r²SCAN+rVV10", "program": "our DFT code", "energy_above_hull_meV_per_atom": 114, "magnetic_order": "none"}, "run_times": {"this_property": ["Our DFT code, r²SCAN+rVV10 single point with Bader charges (70 atoms, 72 k-points): 70 s on 16 vCPUs (Intel Xeon)."]}}